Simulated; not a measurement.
{"formula": "ThGeI6", "space_group": "P-31m", "property": "spin–orbit splittings at the band edges", "method": {"name": "r²SCAN with spin–orbit coupling", "program": "dft", "known_error": "In our tests on 11 semiconductors with no atom heavier than tellurium, r²SCAN's split-off energies were typically 5% under the measured ones (in Carrier and Wei, arXiv:cond-mat/0403409), while its gaps are usually too narrow, and its spin splittings have had only one test against measurement (Sakano et al., arXiv:1205.3005)."}, "notes": ["The bands, and so the gap, were made self-consistent with spin–orbit coupling, with no atom moved.", "The crystal has an inversion, which with time reversal keeps every level twofold, so no band's spins are split.", "Coordinates of k are in the reciprocal axes of the conventional cell.", "The remaining notes are on the crystal's structure and ground state.", "The gap of a halide in r²SCAN+rVV10 is typically 25 to 35% too narrow, by our tests."], "values": {"r²SCAN_gap_without_the_coupling_eV": 2.3, "r²SCAN_gap_with_the_coupling_eV": 2.24, "valence_top_at": "A", "conduction_bottom_at": "near k = (0.67, −0.33, 0.13)", "valence_spin_splitting_meV": 0, "valence_spin_splitting_coefficient_α_eV_Å": 0, "conduction_spin_splitting_meV": 0, "conduction_spin_splitting_coefficient_α_eV_Å": 0}, "structure": {"cell": {"a": 7.344, "c": 7.415}, "sites": [["Th", "1a", 0, 0, 0], ["Ge", "1b", 0, 0, 0.5], ["I", "6k", 0.3302, 0, 0.2554]], "relaxed_in": "r²SCAN+rVV10", "starting_structure": "a calculated one from the Alexandria database"}, "ground_state": {"method": "r²SCAN+rVV10", "program": "dft", "energy_above_hull_meV_per_atom": 52, "magnetic_order": "none"}, "notes_on_the_results": {"notes": ["Without the coupling, neither edge is a threefold level that lies clear of the other bands, so no split-off energy is given.", "The remaining notes are on the crystal's structure and ground state.", "The crystal's relaxation began in space group C2/m with 8 atoms in the primitive cell, and ended within 0.03 Å of the higher symmetry of space group P-31m."]}, "run_times": {"this_property": ["r²SCAN single point, 2 runs (8 atoms): 9 s (3×3×3 k-mesh) and 29 s (5×5×5 k-mesh) on 4 vCPUs (Intel Xeon).", "r²SCAN single point with band energies, 3 runs (8 atoms, 3×3×3 k-mesh): from 13 s (bands at 10 k-points) to 39 s (bands at 69 k-points) on 4 vCPUs (Intel Xeon), summing to 69 s.", "r²SCAN+SOC single point with band energies (8 atoms, 3×3×3 k-mesh, with a search for the band edges over many further k-points): 12 s on 16 vCPUs (Intel Xeon).", "Together these used 10 vCPU-minutes."]}}